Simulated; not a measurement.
{"formula": "TlYMgCl6", "space_group": "P-31c", "property": "orbital make-up of the electronic states", "method": {"name": "r²SCAN+rVV10, with Löwdin's projections of the states", "program": "our DFT code", "known_error": "In our tests on 61 crystals, our DFT code and VASP agreed within 0.05 eV on a centre and 1 point on a share nine times in ten, but another choice of orbitals often changes a share by 10 to 60% of itself, and typically moves a centre by 0.1 eV, or by 0.3 for an early metal's d and 0.7 for a metal's p."}, "notes": ["Our DFT code projects the states on free atoms' orbitals, made orthogonal by Löwdin's method, and our own script averages over energy, so counts and shares are approximate.", "A shell's centre is the mean energy of the middle 80% of its filled states, over all its element's atoms, and its marks are the means around their 10% and 90% points. Its count includes its share of the bonds, so a formally empty shell has one too.", "Energies are from the valence-band top, and states are counted down to −17 eV. A shell may have gaps between its marks, so its centre is a mean and needn't be a level. Weight in a distant band can pull a mark far out, and the centre too.", "The shares of the highest filled and the lowest empty state are means over any states that are degenerate with them. Those within 0.3 eV can differ, since a flatter band nearby can outweigh that state.", "The rest of the states lies in shells that aren't named, such as most elements' outer s, or in no orbital, as between the atoms. Most metals' empty p shells aren't projected on, so their neighbours' counts and shares take in part of that weight.", "The d shell of Y is wide enough to take in part of the neighbours' states, so its weight in the filled states can be too high.", "These states are calculated without spin–orbit coupling, which would split Tl 6p.", "The remaining notes are on the crystal's structure and ground state.", "The gap of a halide in r²SCAN+rVV10 is typically 25 to 35% too narrow, by our tests.", "With spin–orbit coupling a gap in r²SCAN+rVV10 is usually too narrow, so it needn't be nearer the real one than the gap without."], "structure": {"cell": {"a": 6.721, "c": 13.456}, "sites": [["Tl", "2b", 0, 0, 0], ["Y", "2c", "1/3", "2/3", 0.25], ["Mg", "2d", "2/3", "1/3", 0.25], ["Cl", "12i", 0.0146, 0.3828, 0.6408]], "relaxed_in": "r²SCAN+rVV10", "starting_structure": "a calculated one from the Alexandria database"}, "values": {"filled_shells": {"Tl 6s": {"electrons_per_atom": 2.0, "centre_eV": -2.67, "lower_mark_eV": -4.3, "upper_mark_eV": -0.3}, "Tl 6p": {"electrons_per_atom": 0.7, "centre_eV": null, "lower_mark_eV": null, "upper_mark_eV": -1.6}, "Y 4d": {"electrons_per_atom": 1.6, "centre_eV": null, "lower_mark_eV": null, "upper_mark_eV": -1.5}, "Cl 3p": {"electrons_per_atom": 5.5, "centre_eV": -2.01, "lower_mark_eV": -3.3, "upper_mark_eV": -1.1}}, "shares_within_0.3_eV_of_the_valence_band_top_percent": {"Cl 3p": 62, "Tl 6s": 34, "Y 4d": 1, "the rest": 2}, "shares_within_0.3_eV_of_the_conduction_band_bottom_percent": {"Y 4d": 73, "Tl 6p": 12, "Cl 3p": 7, "the rest": 9}, "shares_of_the_highest_filled_state_percent": {"Cl 3p": 65, "Tl 6s": 33, "the rest": 1}, "shares_of_the_lowest_empty_state_percent": {"Y 4d": 65, "Tl 6p": 10, "Cl 3p": 1, "the rest": 24}}, "ground_state": {"method": "r²SCAN+rVV10", "program": "our DFT code", "energy_above_hull_meV_per_atom": 34, "magnetic_order": "none"}, "notes_on_the_results": {"notes": ["Part of Tl 6p lies far down, among the s bands, which pull its lower mark down to −14.2 eV, and can pull its centre too, which comes out at −5.08 eV, so neither is given as a value.", "Part of Y 4d lies far down, among the s bands, which pull its lower mark down to −14.2 eV, and can pull its centre too, which comes out at −4.08 eV, so neither is given as a value."]}, "run_times": {"this_property": ["Our DFT code, r²SCAN+rVV10 single point with density of states (18 atoms, 75 k-points, 500-point k-mesh for the density of states): 48 s on 16 vCPUs (Intel Xeon)."]}}